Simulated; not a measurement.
{"material": "In on InAlAs₂(001)", "family": "semiconductors under one contact", "design": {"semiconductor": "InAlAs2", "face": "(001)", "contact": "In"}, "name": "In on InAlAs₂(001)", "semiconductor": "InAlAs2", "semiconductor_face": "(001)", "contact": "In", "contact_structure": "body-centred tetragonal", "contact_space_group": "I4/mmm", "spin": "none, so any magnetic order is left out", "terminating_element": null, "segregated_element": null, "method": "Periodic cells of alternating semiconductor and contact, each with two interfaces and its own orientation of the contact, which takes the strain. The learned potential PET-MAD chose each cell's endings and arrangement. Our DFT code then relaxed all but the semiconductor's middle in r²SCAN (PAW, 480 eV). A barrier joins r²SCAN's Fermi level to the bulk's HSE06 band edges through the electrostatic potential in that middle, with spin–orbit coupling in the valence edge. It and the interface energy are means of the cell's two interfaces. The interface energy is against the bulk semiconductor and the strained contact, whose strain energy is the learned potential's, at the chemical potentials given, which are in the middle of any range that is left free, and against the pure element for any added atoms. That with no reservoir has each cell at the potentials that favour it least, of those that the two crystals allow with the difference between the two mixed elements held as given. A relaxation has settled once its forces are under 0.12 eV/Å and the next step promises under 0.03 eV, or once they are under 0.35 eV/Å and two steps have gained under 0.03 eV.", "check_against_measurements": {"summary": "The calculated electron barriers were compared with 84 published values, for cleanly laid metals and a few silicides on 16 semiconductors, and their difference between two semiconductors under one contact was 0.42 eV off (root mean square), or 0.38 eV without two partly finished cases. Diamond, SiC, GaN and ZnO were then set aside, as their barriers had been 0.6 to 1.2 eV off in separate checks of changing the contact, and on the other eleven it was 0.30 eV off, against 0.58 eV for predicting none, with barriers that were 0.16 eV too low on average, and nearly 0.4 eV on ZnS, ZnTe and CdTe. The difference between two contacts on one III–V crystal was worse than predicting none, and so was that between two nitrides or other such compounds on Si or Ge. On Ge, counting a later comparison, six of the seven contacts that were calculated under 0.35 eV measure 0.49 to 0.60. The ordered alloys, InAs, GaSb, AlSb, AlP, BP, BAs, BeTe, CdSe, the polar faces of CdS, compound contacts on any of these but Si and Ge, hole barriers, interface energies and the effect of changing the face are unchecked.", "properties": {"electron barrier": {"bar": "missed, with an error in a change of 0.42 eV, against a bar of 0.40 and 1.50 for predicting no change, once two partly finished cases are counted", "least_change_taken_as_resolved": "0.45 eV"}}, "failed": {"a barrier's change between two contacts on one III–V crystal": "an error in a change of 0.22 eV, against a bar of 0.40 and 0.17 for predicting no change", "a barrier's change between two nitrides or other such compounds on Si or Ge": "an error in a change of 0.36 eV, against a bar of 0.40 and 0.26 for predicting no change"}}, "notes": ["arsenic's chemical potential is against its layers as r²SCAN relaxed them, which lie much further apart than in grey arsenic", "every interface is clean and at 0 K; the search lets the outer 3 to 4 Å of each crystal mix, which for a reactive metal can take up most or all of the contact, as that may be only 11 Å thick", "the search is short and can miss the lowest arrangement, and the barriers have no image lowering or band bending", "the k-mesh is shifted to leave out the zone's centre, so states at a band's very edge aren't sampled; a negative barrier means that the Fermi level lies in the band, and its size is rough", "VASP supplied the band edges' small steps from the k-mesh to the true extrema, and the spin–orbit shift", "the two mixed elements' chemical potentials differ as the energies of formation of InAs and AlAs do, or as nearly as the contact allows", "InAlAs₂ is an ordered crystal, which stands for the alloy with equal parts"], "caution": "Some of these results are doubtful; see the notes after them.", "electron_barrier_eV": 0.72, "hole_barrier_eV": 0.64, "hse06_band_gap_eV": 1.36, "interface_energy_J_per_m2": 0.37, "interface_energy_with_no_reservoir_J_per_m2": 0.37, "values_are": "means over the cells", "cells_without_a_result": 0, "barrier_standard_error_eV": 0.07, "barrier_standard_error_is": "from the 0.14 eV by which such a contact's cells usually scatter", "chemical_potentials_against_the_elements_eV": {"In": 0.0, "Al": -0.48, "As": -0.75}, "cells": [{"contact_face": "(103)", "contact_strains_percent": [3.0, -5.5], "area_angstrom2": 51.8, "formula": "Al12As24In40", "electron_barrier_eV": 0.69, "hole_barrier_eV": 0.67, "interface_energy_J_per_m2": 0.32, "k_mesh": [6, 4, 1], "largest_force_eV_per_angstrom": 0.078, "relaxation_settled": true, "thickest_mixed_layer_angstrom": 0.0, "contact_atoms": 25, "contact_atoms_over_3.6_angstrom_from_the_semiconductors": 14, "structure_from_the_learned_potential": {"lattice_angstrom": [[4.156, 4.156, 0.0], [-8.311, 4.156, 0.0], [2.636, -1.502, 38.779]], "species": ["In", "In", "In", "In", "In", "In", "In", "In", "In", "In", "In", "As", "As", "As", "Al", "Al", "Al", "As", "As", "As", "In", "In", "In", "As", "As", "As", "Al", "Al", "Al", "As", "As", "As", "In", "In", "In", "As", "As", "As", "Al", "Al", "Al", "As", "As", "As", "In", "In", "In", "As", "As", "As", "Al", "Al", "Al", "As", "As", "As", "In", "In", "In", "In", "In", "In", "In", "In", "In", "In", "In", "In", "In", "In", "In", "In", "In", "In", "In", "In"], "cartesian_positions_angstrom": [[-2.036, 4.576, -15.255], [-6.005, 3.771, -15.123], [-0.109, 2.359, -13.682], [-4.049, 2.055, -13.265], [-4.225, 5.852, -13.318], [2.447, 4.06, -12.312], [-2.004, 4.143, -12.149], [-6.814, 4.31, -12.294], [-2.074, 1.944, -10.242], [-2.052, 6.422, -10.303], [2.076, 2.086, -10.17], [-0.004, 6.243, -8.64], [-4.11, 6.234, -8.629], [-0.018, 2.085, -8.589], [-4.136, 4.159, -7.265], [0.006, -0.005, -7.245], [-0.017, 4.173, -7.254], [-6.219, 4.154, -5.916], [2.072, 4.157, -5.916], [-2.079, 4.157, -5.902], [-2.078, 6.233, -4.298], [-6.233, 6.233, -4.298], [-2.078, 2.078, -4.298], [-4.156, 2.078, -2.695], [-4.156, 6.233, -2.695], [0.0, 2.078, -2.695], [-4.156, 4.156, -1.348], [0.0, 0.0, -1.348], [0.0, 4.156, -1.348], [-6.233, 4.156, 0.0], [2.078, 4.156, 0.0], [-2.078, 4.156, 0.0], [-2.078, 6.233, 1.603], [-6.233, 6.233, 1.603], [-2.078, 2.078, 1.603], [-4.156, 2.078, 3.206], [-4.156, 6.233, 3.206], [0.0, 2.078, 3.206], [-4.156, 4.156, 4.554], [0.0, 0.0, 4.554], [0.0, 4.156, 4.554], [-6.232, 4.147, 5.904], [2.078, 4.153, 5.904], [-2.078, 4.144, 5.905], [-2.08, 6.223, 7.504], [2.076, 2.073, 7.502], [-2.084, 2.07, 7.517], [-4.157, 6.226, 9.113], [-4.166, 2.066, 9.127], [0.006, 2.06, 9.119], [-4.154, 8.294, 10.469], [-0.002, 4.136, 10.465], [-4.174, 4.153, 10.462], [2.082, 4.128, 11.824], [-6.239, 4.158, 11.852], [-2.097, 4.139, 11.81], [-2.107, 2.064, 13.435], [2.088, 2.077, 13.49], [-2.011, 6.211, 13.433], [-4.102, 6.139, 15.402], [-0.015, 5.67, 15.468], [-0.048, 2.57, 15.433], [-7.798, 4.347, 17.073], [-2.633, 3.832, 16.73], [1.531, 4.052, 17.618], [-5.166, 5.556, 18.118], [-5.494, 2.326, 18.068], [-3.171, 4.023, 19.86], [-7.566, 3.356, 20.156], [-0.854, 2.171, 19.01], [-5.289, 4.069, 22.224], [-6.45, 6.494, 20.788], [0.286, 5.074, 20.293], [-3.862, 6.975, 23.509], [-1.146, 0.967, 22.048], [-1.884, 4.956, 22.443]]}, "structure_relaxed_in_r2scan": {"lattice_angstrom": [[4.156, 4.156, 0.0], [-8.311, 4.156, 0.0], [2.691, -1.497, 38.745]], "species": ["In", "In", "In", "In", "In", "In", "In", "In", "In", "In", "In", "As", "As", "As", "Al", "Al", "Al", "As", "As", "As", "In", "In", "In", "As", "As", "As", "Al", "Al", "Al", "As", "As", "As", "In", "In", "In", "As", "As", "As", "Al", "Al", "Al", "As", "As", "As", "In", "In", "In", "As", "As", "As", "Al", "Al", "Al", "As", "As", "As", "In", "In", "In", "In", "In", "In", "In", "In", "In", "In", "In", "In", "In", "In", "In", "In", "In", "In", "In", "In"], "cartesian_positions_angstrom": [[-1.97, 4.554, -15.288], [-6.097, 3.766, -15.183], [-0.114, 2.28, -13.693], [-4.096, 2.089, -13.315], [-4.242, 5.807, -13.375], [2.436, 4.078, -12.311], [-1.98, 4.096, -12.196], [-6.787, 4.318, -12.274], [-2.051, 1.964, -10.209], [-2.056, 6.359, -10.311], [2.068, 2.1, -10.17], [-0.008, 6.245, -8.624], [-4.112, 6.25, -8.613], [-0.005, 2.093, -8.544], [-4.138, 4.168, -7.266], [0.015, -0.002, -7.23], [-0.014, 4.182, -7.237], [-6.212, 4.157, -5.9], [2.077, 4.158, -5.901], [-2.083, 4.159, -5.892], [-2.078, 6.233, -4.298], [-6.233, 6.233, -4.298], [-2.078, 2.078, -4.298], [-4.156, 2.078, -2.695], [-4.156, 6.233, -2.695], [0.0, 2.078, -2.695], [-4.156, 4.156, -1.348], [0.0, 0.0, -1.348], [0.0, 4.156, -1.348], [-6.233, 4.156, 0.0], [2.078, 4.156, 0.0], [-2.078, 4.156, 0.0], [-2.078, 6.233, 1.603], [-6.233, 6.233, 1.603], [-2.078, 2.078, 1.603], [-4.156, 2.078, 3.206], [-4.156, 6.233, 3.206], [0.0, 2.078, 3.206], [-4.156, 4.156, 4.554], [0.0, 0.0, 4.554], [0.0, 4.156, 4.554], [-6.234, 4.148, 5.899], [2.076, 4.153, 5.901], [-2.079, 4.144, 5.901], [-2.08, 6.222, 7.5], [2.076, 2.071, 7.498], [-2.086, 2.07, 7.514], [-4.159, 6.218, 9.097], [-4.169, 2.065, 9.114], [0.003, 2.06, 9.102], [-4.157, 8.291, 10.449], [-0.01, 4.133, 10.454], [-4.179, 4.149, 10.458], [2.079, 4.12, 11.792], [-6.253, 4.153, 11.833], [-2.097, 4.113, 11.795], [-2.064, 2.03, 13.438], [2.098, 2.077, 13.476], [-1.984, 6.19, 13.404], [-4.082, 6.173, 15.42], [-0.006, 5.851, 15.474], [-0.016, 2.638, 15.461], [-7.819, 4.356, 17.154], [-2.544, 3.87, 16.834], [1.482, 4.104, 17.58], [-5.151, 5.513, 18.075], [-5.418, 2.34, 18.139], [-3.222, 4.03, 19.919], [-7.587, 3.336, 20.129], [-0.905, 2.115, 19.046], [-5.391, 4.058, 22.156], [-6.439, 6.524, 20.649], [0.32, 5.059, 20.389], [-3.937, 6.935, 23.452], [-1.104, 1.015, 22.061], [-1.874, 4.893, 22.423]]}}, {"contact_face": "(101)", "contact_strains_percent": [0.7, -1.4], "area_angstrom2": 86.3, "formula": "Al20As40In74", "electron_barrier_eV": 0.71, "hole_barrier_eV": 0.65, "interface_energy_J_per_m2": 0.38, "k_mesh": [6, 2, 1], "largest_force_eV_per_angstrom": 0.054, "relaxation_settled": true, "thickest_mixed_layer_angstrom": 0.0, "contact_atoms": 49, "contact_atoms_over_3.6_angstrom_from_the_semiconductors": 35, "structure_from_the_learned_potential": {"lattice_angstrom": [[4.156, 4.156, 0.0], [-12.467, 8.311, 0.0], [-4.604, 2.073, 41.228]], "species": ["In", "In", "In", "In", "In", "In", "In", "In", "In", "In", "In", "In", "In", "In", "In", "In", "In", "In", "In", "In", "In", "In", "As", "As", "As", "As", "As", "Al", "Al", "Al", "Al", "Al", "As", "As", "As", "As", "As", "In", "In", "In", "In", "In", "As", "As", "As", "As", "As", "Al", "Al", "Al", "Al", "Al", "As", "As", "As", "As", "As", "In", "In", "In", "In", "In", "As", "As", "As", "As", "As", "Al", "Al", "Al", "Al", "Al", "As", "As", "As", "As", "As", "In", "In", "In", "In", "In", "As", "As", "As", "As", "As", "Al", "Al", "Al", "Al", "Al", "As", "As", "As", "As", "As", "In", "In", "In", "In", "In", "In", "In", "In", "In", "In", "In", "In", "In", "In", "In", "In", "In", "In", "In", "In", "In", "In", "In", "In", "In", "In", "In", "In", "In", "In", "In", "In", "In", "In", "In", "In", "In"], "cartesian_positions_angstrom": [[-9.996, 8.633, -15.346], [-5.064, 6.536, -15.977], [-1.714, 7.557, -15.366], [1.884, 5.287, -15.302], [-2.338, 4.343, -15.265], [-8.156, 5.633, -15.919], [3.924, 2.989, -14.645], [-6.822, 8.836, -14.944], [0.168, 2.691, -13.685], [-8.651, 6.723, -13.128], [-4.373, 5.794, -13.181], [0.023, 6.35, -13.1], [-2.006, 4.324, -12.074], [-11.044, 8.368, -12.298], [-2.84, 8.396, -12.535], [2.48, 4.141, -12.248], [-6.103, 8.14, -12.118], [-2.05, 6.644, -10.213], [-6.256, 10.361, -10.279], [-2.049, 2.084, -10.255], [2.078, 2.031, -10.265], [-6.209, 5.914, -10.156], [-8.318, 10.38, -8.625], [0.034, 6.265, -8.625], [-4.115, 6.222, -8.595], [-8.344, 6.239, -8.628], [0.019, 2.093, -8.622], [-8.315, 8.31, -7.254], [-4.11, 4.158, -7.231], [-4.185, 8.318, -7.251], [-0.001, 0.006, -7.268], [0.008, 4.175, -7.272], [-10.397, 8.309, -5.915], [-6.229, 4.158, -5.925], [-6.248, 8.31, -5.901], [2.082, 4.16, -5.918], [-2.043, 4.156, -5.894], [-6.233, 10.389, -4.298], [-2.078, 6.233, -4.298], [-6.233, 6.233, -4.298], [-10.389, 10.389, -4.298], [-2.078, 2.078, -4.298], [-8.311, 6.233, -2.695], [0.0, 6.233, -2.695], [-4.156, 6.233, -2.695], [-8.311, 10.389, -2.695], [0.0, 2.078, -2.695], [-8.311, 8.311, -1.348], [-4.156, 4.156, -1.348], [-4.156, 8.311, -1.348], [0.0, 0.0, -1.348], [0.0, 4.156, -1.348], [-10.389, 8.311, 0.0], [-6.233, 4.156, 0.0], [-6.233, 8.311, 0.0], [2.078, 4.156, 0.0], [-2.078, 4.156, 0.0], [-6.233, 10.389, 1.603], [-2.078, 6.233, 1.603], [-6.233, 6.233, 1.603], [-10.389, 10.389, 1.603], [-2.078, 2.078, 1.603], [-8.311, 6.233, 3.206], [0.0, 6.233, 3.206], [-4.156, 6.233, 3.206], [-8.311, 10.389, 3.206], [0.0, 2.078, 3.206], [-8.311, 8.311, 4.554], [-4.156, 4.156, 4.554], [-4.156, 8.311, 4.554], [0.0, 0.0, 4.554], [0.0, 4.156, 4.554], [-10.39, 8.306, 5.906], [-6.234, 4.152, 5.907], [-6.232, 8.308, 5.9], [2.078, 4.147, 5.903], [-2.079, 4.146, 5.903], [-2.081, 2.068, 7.506], [-10.393, 10.384, 7.509], [-2.083, 6.223, 7.504], [-6.234, 6.236, 7.504], [-6.235, 10.381, 7.507], [-0.004, 6.212, 9.118], [-0.005, 2.066, 9.121], [-4.158, 6.228, 9.118], [-8.31, 10.371, 9.118], [-8.309, 6.24, 9.119], [-8.297, 12.448, 10.458], [0.0, 4.139, 10.475], [-4.172, 4.138, 10.451], [-4.146, 8.318, 10.454], [-8.32, 8.306, 10.486], [-2.11, 4.147, 11.806], [2.104, 4.088, 11.816], [-2.082, 8.287, 11.847], [-10.406, 8.312, 11.861], [-6.212, 8.314, 11.812], [-2.189, 6.207, 13.465], [-2.094, 2.032, 13.375], [2.085, 2.062, 13.533], [-6.253, 10.367, 13.469], [-6.144, 6.236, 13.423], [-0.036, 5.7, 15.279], [-8.234, 6.739, 15.35], [-8.283, 9.846, 15.461], [-0.116, 2.682, 15.353], [-4.209, 6.313, 15.556], [-5.62, 8.906, 17.117], [-8.071, 11.492, 17.868], [-4.331, 3.763, 17.208], [-2.044, 1.182, 17.413], [1.206, 2.185, 17.911], [-3.003, 7.064, 18.116], [-6.546, 5.958, 17.774], [-1.357, 4.448, 17.7], [-9.197, 8.141, 17.867], [-9.861, 10.277, 20.596], [-1.053, 0.997, 20.326], [0.014, 4.051, 20.355], [-3.548, 3.035, 20.083], [-2.334, 6.157, 20.935], [-5.34, 5.508, 20.61], [-4.477, 8.936, 20.172], [-7.428, 7.94, 20.301], [-10.831, 7.164, 20.573], [-11.886, 9.348, 22.915], [1.553, 3.981, 23.2], [-2.031, 3.173, 22.817], [-4.911, 1.873, 23.645], [-4.095, 4.954, 24.447], [-6.962, 4.288, 22.999], [-5.77, 7.406, 23.197], [-9.031, 6.565, 23.039], [-7.979, 9.747, 22.982]]}, "structure_relaxed_in_r2scan": {"lattice_angstrom": [[4.156, 4.156, 0.0], [-12.467, 8.311, 0.0], [-4.711, 2.192, 41.127]], "species": ["In", "In", "In", "In", "In", "In", "In", "In", "In", "In", "In", "In", "In", "In", "In", "In", "In", "In", "In", "In", "In", "In", "As", "As", "As", "As", "As", "Al", "Al", "Al", "Al", "Al", "As", "As", "As", "As", "As", "In", "In", "In", "In", "In", "As", "As", "As", "As", "As", "Al", "Al", "Al", "Al", "Al", "As", "As", "As", "As", "As", "In", "In", "In", "In", "In", "As", "As", "As", "As", "As", "Al", "Al", "Al", "Al", "Al", "As", "As", "As", "As", "As", "In", "In", "In", "In", "In", "As", "As", "As", "As", "As", "Al", "Al", "Al", "Al", "Al", "As", "As", "As", "As", "As", "In", "In", "In", "In", "In", "In", "In", "In", "In", "In", "In", "In", "In", "In", "In", "In", "In", "In", "In", "In", "In", "In", "In", "In", "In", "In", "In", "In", "In", "In", "In", "In", "In", "In", "In", "In", "In"], "cartesian_positions_angstrom": [[-9.888, 8.642, -15.25], [-5.014, 6.428, -16.101], [-1.927, 7.7, -15.216], [1.952, 5.444, -15.457], [-2.378, 4.393, -15.426], [-8.193, 5.863, -16.093], [3.86, 2.972, -14.538], [-6.666, 8.832, -15.03], [0.181, 2.679, -13.717], [-8.4, 6.75, -13.186], [-4.443, 5.82, -13.238], [-0.023, 6.168, -13.306], [-2.125, 4.252, -12.219], [-10.962, 8.223, -12.31], [-2.724, 8.315, -12.296], [2.442, 4.155, -12.232], [-5.924, 8.321, -12.183], [-2.09, 6.395, -10.202], [-6.275, 10.369, -10.188], [-2.037, 2.11, -10.26], [2.081, 1.975, -10.303], [-6.234, 6.19, -10.191], [-8.36, 10.366, -8.586], [0.024, 6.247, -8.634], [-4.154, 6.221, -8.562], [-8.336, 6.248, -8.581], [0.031, 2.085, -8.62], [-8.325, 8.309, -7.221], [-4.138, 4.142, -7.234], [-4.171, 8.314, -7.237], [-0.018, 0.004, -7.263], [0.007, 4.162, -7.269], [-10.412, 8.309, -5.899], [-6.232, 4.153, -5.904], [-6.242, 8.312, -5.888], [2.072, 4.16, -5.905], [-2.06, 4.155, -5.9], [-6.233, 10.389, -4.298], [-2.078, 6.233, -4.298], [-6.233, 6.233, -4.298], [-10.389, 10.389, -4.298], [-2.078, 2.078, -4.298], [-8.311, 6.233, -2.695], [0.0, 6.233, -2.695], [-4.156, 6.233, -2.695], [-8.311, 10.389, -2.695], [0.0, 2.078, -2.695], [-8.311, 8.311, -1.348], [-4.156, 4.156, -1.348], [-4.156, 8.311, -1.348], [0.0, 0.0, -1.348], [0.0, 4.156, -1.348], [-10.389, 8.311, 0.0], [-6.233, 4.156, 0.0], [-6.233, 8.311, 0.0], [2.078, 4.156, 0.0], [-2.078, 4.156, 0.0], [-6.233, 10.389, 1.603], [-2.078, 6.233, 1.603], [-6.233, 6.233, 1.603], [-10.389, 10.389, 1.603], [-2.078, 2.078, 1.603], [-8.311, 6.233, 3.206], [0.0, 6.233, 3.206], [-4.156, 6.233, 3.206], [-8.311, 10.389, 3.206], [0.0, 2.078, 3.206], [-8.311, 8.311, 4.554], [-4.156, 4.156, 4.554], [-4.156, 8.311, 4.554], [0.0, 0.0, 4.554], [0.0, 4.156, 4.554], [-10.392, 8.312, 5.905], [-6.235, 4.151, 5.906], [-6.235, 8.312, 5.898], [2.076, 4.152, 5.903], [-2.081, 4.146, 5.901], [-2.092, 2.07, 7.512], [-10.404, 10.389, 7.514], [-2.09, 6.22, 7.504], [-6.239, 6.238, 7.501], [-6.25, 10.387, 7.505], [-0.018, 6.203, 9.113], [-0.019, 2.073, 9.118], [-4.167, 6.229, 9.109], [-8.324, 10.381, 9.114], [-8.322, 6.244, 9.099], [-8.328, 12.46, 10.46], [-0.022, 4.137, 10.493], [-4.182, 4.132, 10.439], [-4.16, 8.325, 10.439], [-8.338, 8.306, 10.472], [-2.14, 4.144, 11.814], [2.08, 4.109, 11.829], [-2.095, 8.305, 11.817], [-10.422, 8.326, 11.837], [-6.231, 8.322, 11.781], [-2.282, 6.233, 13.448], [-2.194, 2.047, 13.435], [2.093, 2.062, 13.539], [-6.28, 10.378, 13.442], [-6.127, 6.252, 13.408], [-0.178, 5.657, 15.311], [-8.239, 6.53, 15.353], [-8.261, 9.667, 15.461], [-0.103, 2.615, 15.383], [-4.242, 6.459, 15.651], [-5.611, 8.813, 17.167], [-8.172, 11.42, 17.819], [-4.468, 3.813, 17.078], [-2.233, 1.019, 17.451], [1.019, 1.923, 18.024], [-2.883, 6.937, 18.432], [-6.572, 5.918, 17.965], [-1.531, 4.209, 17.617], [-9.192, 8.003, 17.842], [-9.74, 10.536, 20.511], [-1.094, 1.215, 20.296], [0.19, 4.165, 20.023], [-3.814, 3.13, 20.038], [-2.154, 5.603, 21.334], [-5.068, 6.004, 20.594], [-4.519, 9.086, 20.08], [-7.428, 8.126, 20.304], [-10.822, 7.208, 20.477], [-11.603, 9.21, 22.612], [1.364, 3.933, 22.993], [-1.745, 2.958, 22.815], [-4.677, 2.098, 23.826], [-3.964, 5.122, 24.154], [-6.649, 4.26, 22.452], [-5.521, 7.791, 23.257], [-8.816, 6.661, 22.824], [-7.928, 9.936, 22.987]]}}, {"contact_face": "(101)", "contact_strains_percent": [6.3, 0.9], "area_angstrom2": 51.8, "formula": "Al12As24In43", "electron_barrier_eV": 0.8, "hole_barrier_eV": 0.56, "interface_energy_J_per_m2": 0.39, "rough_electron_barriers_at_the_semiconductors_upper_and_lower_faces_from_the_field_in_its_middle_eV": [0.73, 0.87], "k_mesh": [6, 4, 1], "largest_force_eV_per_angstrom": 0.065, "relaxation_settled": true, "thickest_mixed_layer_angstrom": 0.0, "contact_atoms": 28, "contact_atoms_over_3.6_angstrom_from_the_semiconductors": 20, "structure_from_the_learned_potential": {"lattice_angstrom": [[4.156, 4.156, 0.0], [-8.311, 4.156, 0.0], [-5.031, -0.166, 40.258]], "species": ["In", "In", "In", "In", "In", "In", "In", "In", "In", "In", "In", "In", "In", "As", "As", "As", "Al", "Al", "Al", "As", "As", "As", "In", "In", "In", "As", "As", "As", "Al", "Al", "Al", "As", "As", "As", "In", "In", "In", "As", "As", "As", "Al", "Al", "Al", "As", "As", "As", "In", "In", "In", "As", "As", "As", "Al", "Al", "Al", "As", "As", "As", "In", "In", "In", "In", "In", "In", "In", "In", "In", "In", "In", "In", "In", "In", "In", "In", "In", "In", "In", "In", "In"], "cartesian_positions_angstrom": [[1.802, 5.111, -15.135], [1.925, 1.429, -14.963], [-1.631, 4.141, -15.307], [-4.834, 3.046, -15.576], [-4.192, 7.498, -14.065], [-0.202, 2.59, -12.995], [2.17, 4.438, -11.947], [-0.35, 5.84, -12.81], [-6.365, 3.955, -11.913], [-3.542, 4.751, -12.973], [-2.072, 2.673, -10.196], [-2.081, 5.618, -10.175], [-6.25, 6.276, -10.218], [-0.002, 2.108, -8.597], [-4.15, 2.072, -8.624], [-4.157, 6.226, -8.625], [-4.197, 4.149, -7.256], [0.009, 0.008, -7.277], [0.042, 4.17, -7.236], [-6.25, 4.156, -5.899], [2.109, 4.154, -5.898], [-2.082, 4.158, -5.926], [-2.078, 6.233, -4.298], [-6.233, 6.233, -4.298], [-2.078, 2.078, -4.298], [-4.156, 2.078, -2.695], [-4.156, 6.233, -2.695], [0.0, 2.078, -2.695], [-4.156, 4.156, -1.348], [0.0, 0.0, -1.348], [0.0, 4.156, -1.348], [-6.233, 4.156, 0.0], [2.078, 4.156, 0.0], [-2.078, 4.156, 0.0], [-2.078, 6.233, 1.603], [-6.233, 6.233, 1.603], [-2.078, 2.078, 1.603], [-4.156, 2.078, 3.206], [-4.156, 6.233, 3.206], [0.0, 2.078, 3.206], [-4.156, 4.156, 4.554], [0.0, 0.0, 4.554], [0.0, 4.156, 4.554], [-6.234, 4.154, 5.906], [2.079, 4.146, 5.902], [-2.078, 4.15, 5.902], [-2.084, 6.229, 7.505], [-2.078, 2.069, 7.501], [2.078, 2.074, 7.517], [0.002, 6.215, 9.106], [-0.008, 2.079, 9.122], [-4.151, 6.221, 9.128], [-4.145, 4.124, 10.457], [0.0, 0.002, 10.465], [-0.016, 4.155, 10.476], [2.068, 4.167, 11.819], [-6.216, 4.095, 11.814], [-2.092, 4.142, 11.854], [-6.105, 6.201, 13.366], [-2.053, 2.073, 13.485], [-2.201, 6.205, 13.5], [0.139, 1.531, 15.318], [-4.279, 6.897, 15.503], [-0.047, 6.212, 15.431], [-0.698, 3.829, 17.127], [-6.333, 6.067, 17.703], [-3.674, 4.362, 17.233], [-1.987, 0.915, 17.382], [-2.179, 7.021, 17.668], [0.626, 3.499, 19.989], [-8.38, 4.154, 19.683], [-1.497, 5.758, 20.35], [-2.53, 2.726, 19.893], [-4.876, 4.85, 20.188], [-7.174, 5.645, 22.301], [-3.665, 6.601, 22.385], [-1.035, 3.821, 23.049], [-2.002, 0.782, 22.316], [-4.419, 3.006, 22.925]]}, "structure_relaxed_in_r2scan": {"lattice_angstrom": [[4.156, 4.156, 0.0], [-8.311, 4.156, 0.0], [-4.997, -0.323, 40.21]], "species": ["In", "In", "In", "In", "In", "In", "In", "In", "In", "In", "In", "In", "In", "As", "As", "As", "Al", "Al", "Al", "As", "As", "As", "In", "In", "In", "As", "As", "As", "Al", "Al", "Al", "As", "As", "As", "In", "In", "In", "As", "As", "As", "Al", "Al", "Al", "As", "As", "As", "In", "In", "In", "As", "As", "As", "Al", "Al", "Al", "As", "As", "As", "In", "In", "In", "In", "In", "In", "In", "In", "In", "In", "In", "In", "In", "In", "In", "In", "In", "In", "In", "In", "In"], "cartesian_positions_angstrom": [[1.9, 5.27, -15.055], [1.759, 1.417, -15.099], [-1.543, 4.189, -15.163], [-4.873, 3.124, -15.668], [-4.261, 7.416, -14.072], [-0.052, 2.618, -12.989], [2.293, 4.486, -11.911], [-0.283, 5.855, -12.811], [-6.551, 3.895, -11.82], [-3.687, 4.7, -13.049], [-2.07, 2.652, -10.161], [-2.074, 5.561, -10.203], [-6.223, 6.306, -10.205], [0.009, 2.096, -8.574], [-4.17, 2.065, -8.617], [-4.129, 6.205, -8.612], [-4.201, 4.132, -7.249], [0.017, -0.002, -7.27], [0.043, 4.164, -7.229], [-6.248, 4.154, -5.889], [2.112, 4.154, -5.893], [-2.084, 4.154, -5.917], [-2.078, 6.233, -4.298], [-6.233, 6.233, -4.298], [-2.078, 2.078, -4.298], [-4.156, 2.078, -2.695], [-4.156, 6.233, -2.695], [0.0, 2.078, -2.695], [-4.156, 4.156, -1.348], [0.0, 0.0, -1.348], [0.0, 4.156, -1.348], [-6.233, 4.156, 0.0], [2.078, 4.156, 0.0], [-2.078, 4.156, 0.0], [-2.078, 6.233, 1.603], [-6.233, 6.233, 1.603], [-2.078, 2.078, 1.603], [-4.156, 2.078, 3.206], [-4.156, 6.233, 3.206], [0.0, 2.078, 3.206], [-4.156, 4.156, 4.554], [0.0, 0.0, 4.554], [0.0, 4.156, 4.554], [-6.234, 4.156, 5.902], [2.079, 4.149, 5.898], [-2.079, 4.154, 5.901], [-2.082, 6.233, 7.497], [-2.078, 2.071, 7.49], [2.077, 2.077, 7.504], [0.002, 6.222, 9.091], [-0.008, 2.084, 9.101], [-4.156, 6.232, 9.106], [-4.149, 4.139, 10.433], [-0.004, 0.01, 10.445], [-0.012, 4.158, 10.456], [2.068, 4.177, 11.798], [-6.218, 4.12, 11.774], [-2.094, 4.168, 11.822], [-6.144, 6.21, 13.362], [-2.163, 2.096, 13.45], [-2.183, 6.239, 13.472], [0.063, 1.57, 15.286], [-4.26, 6.875, 15.523], [-0.087, 6.231, 15.517], [-0.68, 3.845, 17.147], [-6.427, 6.014, 17.695], [-3.716, 4.391, 17.274], [-1.864, 0.768, 17.426], [-2.338, 7.11, 17.866], [0.747, 3.32, 20.1], [-8.481, 4.171, 19.917], [-1.283, 5.758, 20.317], [-2.407, 2.795, 19.684], [-4.893, 5.016, 20.278], [-7.258, 5.473, 22.442], [-3.437, 6.507, 22.466], [-1.089, 3.835, 22.898], [-2.122, 0.9, 22.219], [-4.346, 3.18, 22.874]]}}, {"contact_face": "(001)", "contact_strains_percent": [1.3, 1.3], "area_angstrom2": 86.3, "formula": "Al20As40In73", "electron_barrier_eV": 0.7, "hole_barrier_eV": 0.66, "interface_energy_J_per_m2": 0.37, "k_mesh": [4, 4, 1], "largest_force_eV_per_angstrom": 0.052, "relaxation_settled": true, "thickest_mixed_layer_angstrom": 0.0, "contact_atoms": 47, "contact_atoms_over_3.6_angstrom_from_the_semiconductors": 27, "structure_from_the_learned_potential": {"lattice_angstrom": [[4.156, 8.311, 0.0], [-8.311, 4.156, 0.0], [-2.936, -2.337, 40.324]], "species": ["In", "In", "In", "In", "In", "In", "In", "In", "In", "In", "In", "In", "In", "In", "In", "In", "In", "In", "In", "In", "In", "As", "As", "As", "As", "As", "Al", "Al", "Al", "Al", "Al", "As", "As", "As", "As", "As", "In", "In", "In", "In", "In", "As", "As", "As", "As", "As", "Al", "Al", "Al", "Al", "Al", "As", "As", "As", "As", "As", "In", "In", "In", "In", "In", "As", "As", "As", "As", "As", "Al", "Al", "Al", "Al", "Al", "As", "As", "As", "As", "As", "In", "In", "In", "In", "In", "As", "As", "As", "As", "As", "Al", "Al", "Al", "Al", "Al", "As", "As", "As", "As", "As", "In", "In", "In", "In", "In", "In", "In", "In", "In", "In", "In", "In", "In", "In", "In", "In", "In", "In", "In", "In", "In", "In", "In", "In", "In", "In", "In", "In", "In", "In", "In", "In", "In", "In", "In", "In", "In"], "cartesian_positions_angstrom": [[-4.556, 11.269, -15.339], [-5.651, 4.171, -15.054], [-2.219, 5.189, -14.947], [-6.485, 7.269, -14.958], [-3.233, 8.28, -15.073], [-0.292, 9.336, -14.82], [-1.434, 2.043, -14.714], [0.773, 6.114, -14.473], [-7.736, 4.854, -12.79], [-4.126, 6.396, -12.74], [1.552, 8.317, -12.393], [-4.215, 3.212, -12.515], [-4.234, 10.036, -12.585], [-1.255, 4.088, -12.237], [-1.6, 8.525, -12.076], [1.704, 3.969, -11.993], [-2.048, 6.157, -10.317], [-2.084, 1.97, -10.226], [-2.076, 10.992, -10.252], [2.064, 6.39, -10.205], [-6.246, 5.707, -10.214], [-4.125, 6.209, -8.664], [-4.135, 10.436, -8.629], [-0.024, 6.248, -8.602], [-0.02, 10.399, -8.61], [-0.001, 2.061, -8.596], [-4.117, 4.159, -7.252], [-4.151, 8.312, -7.316], [-0.017, 0.009, -7.216], [0.019, 4.154, -7.261], [-0.03, 8.333, -7.25], [-6.217, 4.159, -5.912], [-6.211, 8.311, -5.93], [2.052, 8.31, -5.899], [-2.051, 4.157, -5.903], [-2.104, 8.31, -5.917], [-2.078, 10.389, -4.298], [-6.233, 6.233, -4.298], [2.078, 6.233, -4.298], [-2.078, 2.078, -4.298], [-2.078, 6.233, -4.298], [-4.156, 2.078, -2.695], [-4.156, 6.233, -2.695], [-4.156, 10.389, -2.695], [0.0, 2.078, -2.695], [0.0, 6.233, -2.695], [-4.156, 4.156, -1.348], [-4.156, 8.311, -1.348], [0.0, 0.0, -1.348], [0.0, 4.156, -1.348], [0.0, 8.311, -1.348], [-6.233, 4.156, 0.0], [-6.233, 8.311, 0.0], [2.078, 8.311, 0.0], [-2.078, 4.156, 0.0], [-2.078, 8.311, 0.0], [-2.078, 10.389, 1.603], [-6.233, 6.233, 1.603], [2.078, 6.233, 1.603], [-2.078, 2.078, 1.603], [-2.078, 6.233, 1.603], [-4.156, 2.078, 3.206], [-4.156, 6.233, 3.206], [-4.156, 10.389, 3.206], [0.0, 2.078, 3.206], [0.0, 6.233, 3.206], [-4.156, 4.156, 4.554], [-4.156, 8.311, 4.554], [0.0, 0.0, 4.554], [0.0, 4.156, 4.554], [0.0, 8.311, 4.554], [-6.234, 4.146, 5.904], [-6.234, 8.297, 5.903], [2.077, 8.315, 5.904], [-2.079, 4.147, 5.902], [-2.077, 8.306, 5.903], [2.076, 6.228, 7.488], [-2.086, 6.225, 7.5], [-2.069, 10.38, 7.508], [-6.247, 6.22, 7.511], [-2.084, 2.078, 7.517], [-4.156, 10.346, 9.096], [-0.001, 6.246, 9.099], [-4.16, 6.192, 9.119], [-0.008, 2.087, 9.126], [-4.156, 2.086, 9.147], [-4.16, 12.432, 10.414], [-4.172, 8.267, 10.448], [0.0, 4.19, 10.462], [0.004, 8.307, 10.466], [-4.154, 4.149, 10.525], [2.1, 8.28, 11.793], [-6.28, 4.154, 11.833], [-2.092, 8.256, 11.806], [-6.236, 8.267, 11.813], [-2.053, 4.169, 11.876], [-1.552, 2.035, 13.401], [-2.279, 10.345, 13.397], [-6.842, 6.214, 13.455], [2.221, 6.201, 13.423], [-2.025, 6.241, 13.538], [0.158, 10.042, 15.184], [-4.38, 6.754, 15.311], [0.087, 7.084, 15.403], [-5.923, 4.101, 15.741], [0.912, 4.101, 15.691], [-4.179, 9.902, 15.649], [-2.261, 4.157, 15.952], [-0.782, 0.592, 16.011], [-2.054, 9.034, 17.712], [2.037, 6.865, 17.93], [-5.315, 7.999, 18.08], [-3.263, 1.817, 18.191], [-1.045, 6.079, 18.117], [-4.178, 5.086, 18.237], [-0.08, 2.673, 18.244], [-7.126, 3.75, 18.495], [-1.162, 0.596, 20.458], [-4.252, 9.98, 20.442], [-5.2, 2.77, 20.735], [-0.109, 8.067, 20.55], [0.881, 4.932, 20.452], [-6.269, 5.974, 20.67], [-3.112, 7.05, 20.469], [-2.143, 3.836, 20.51], [-3.127, 1.728, 23.118], [1.88, 6.948, 22.856], [-7.424, 3.838, 23.004], [-2.13, 9.13, 23.126], [-1.276, 6.013, 23.051], [-0.16, 2.754, 22.844], [-5.169, 8.012, 22.894], [-4.15, 4.843, 23.022]]}, "structure_relaxed_in_r2scan": {"lattice_angstrom": [[4.156, 8.311, 0.0], [-8.311, 4.156, 0.0], [-3.007, -2.403, 40.557]], "species": ["In", "In", "In", "In", "In", "In", "In", "In", "In", "In", "In", "In", "In", "In", "In", "In", "In", "In", "In", "In", "In", "As", "As", "As", "As", "As", "Al", "Al", "Al", "Al", "Al", "As", "As", "As", "As", "As", "In", "In", "In", "In", "In", "As", "As", "As", "As", "As", "Al", "Al", "Al", "Al", "Al", "As", "As", "As", "As", "As", "In", "In", "In", "In", "In", "As", "As", "As", "As", "As", "Al", "Al", "Al", "Al", "Al", "As", "As", "As", "As", "As", "In", "In", "In", "In", "In", "As", "As", "As", "As", "As", "Al", "Al", "Al", "Al", "Al", "As", "As", "As", "As", "As", "In", "In", "In", "In", "In", "In", "In", "In", "In", "In", "In", "In", "In", "In", "In", "In", "In", "In", "In", "In", "In", "In", "In", "In", "In", "In", "In", "In", "In", "In", "In", "In", "In", "In", "In", "In", "In"], "cartesian_positions_angstrom": [[-4.492, 11.31, -15.439], [-5.662, 4.211, -15.083], [-2.236, 5.216, -15.021], [-6.338, 7.27, -15.058], [-3.201, 8.313, -14.938], [-0.19, 9.304, -14.859], [-1.368, 2.03, -14.939], [0.886, 6.058, -14.54], [-7.887, 5.01, -12.71], [-4.067, 6.255, -12.66], [1.494, 8.241, -12.321], [-4.325, 3.129, -12.483], [-4.228, 10.216, -12.586], [-1.313, 4.214, -12.292], [-1.609, 8.552, -12.13], [1.657, 3.886, -12.101], [-2.046, 6.265, -10.261], [-2.116, 2.067, -10.274], [-2.094, 10.936, -10.191], [2.055, 6.213, -10.216], [-6.231, 5.683, -10.208], [-4.141, 6.211, -8.623], [-4.165, 10.413, -8.595], [-0.012, 6.234, -8.574], [-0.008, 10.402, -8.579], [-0.02, 2.052, -8.622], [-4.122, 4.157, -7.225], [-4.16, 8.302, -7.277], [-0.038, 0.01, -7.222], [0.011, 4.13, -7.256], [-0.02, 8.328, -7.236], [-6.235, 4.159, -5.906], [-6.225, 8.31, -5.912], [2.05, 8.31, -5.883], [-2.051, 4.154, -5.888], [-2.098, 8.308, -5.904], [-2.078, 10.389, -4.298], [-6.233, 6.233, -4.298], [2.078, 6.233, -4.298], [-2.078, 2.078, -4.298], [-2.078, 6.233, -4.298], [-4.156, 2.078, -2.695], [-4.156, 6.233, -2.695], [-4.156, 10.389, -2.695], [0.0, 2.078, -2.695], [0.0, 6.233, -2.695], [-4.156, 4.156, -1.348], [-4.156, 8.311, -1.348], [0.0, 0.0, -1.348], [0.0, 4.156, -1.348], [0.0, 8.311, -1.348], [-6.233, 4.156, 0.0], [-6.233, 8.311, 0.0], [2.078, 8.311, 0.0], [-2.078, 4.156, 0.0], [-2.078, 8.311, 0.0], [-2.078, 10.389, 1.603], [-6.233, 6.233, 1.603], [2.078, 6.233, 1.603], [-2.078, 2.078, 1.603], [-2.078, 6.233, 1.603], [-4.156, 2.078, 3.206], [-4.156, 6.233, 3.206], [-4.156, 10.389, 3.206], [0.0, 2.078, 3.206], [0.0, 6.233, 3.206], [-4.156, 4.156, 4.554], [-4.156, 8.311, 4.554], [0.0, 0.0, 4.554], [0.0, 4.156, 4.554], [0.0, 8.311, 4.554], [-6.232, 4.155, 5.901], [-6.234, 8.299, 5.898], [2.079, 8.318, 5.896], [-2.078, 4.15, 5.901], [-2.077, 8.311, 5.892], [2.082, 6.231, 7.477], [-2.085, 6.235, 7.488], [-2.06, 10.383, 7.493], [-6.244, 6.226, 7.509], [-2.069, 2.077, 7.51], [-4.149, 10.356, 9.067], [0.003, 6.264, 9.068], [-4.154, 6.211, 9.1], [-0.001, 2.077, 9.122], [-4.15, 2.079, 9.115], [-4.159, 12.416, 10.416], [-4.165, 8.29, 10.428], [0.001, 4.208, 10.418], [0.022, 8.312, 10.453], [-4.142, 4.148, 10.471], [2.106, 8.282, 11.803], [-6.247, 4.128, 11.789], [-2.08, 8.283, 11.784], [-6.241, 8.322, 11.765], [-2.054, 4.182, 11.806], [-1.492, 2.08, 13.354], [-2.07, 10.351, 13.422], [-6.8, 6.226, 13.329], [2.148, 6.205, 13.473], [-2.12, 6.251, 13.481], [0.309, 9.959, 15.248], [-4.454, 6.733, 15.3], [-0.01, 6.992, 15.439], [-6.062, 4.097, 15.721], [0.97, 3.95, 15.663], [-4.08, 9.832, 15.553], [-2.116, 4.206, 15.802], [-0.847, 0.504, 15.938], [-1.946, 9.098, 17.716], [2.064, 6.858, 17.997], [-5.257, 8.064, 18.049], [-3.224, 2.008, 18.222], [-1.094, 6.052, 18.142], [-4.149, 5.132, 18.116], [-0.092, 2.61, 18.274], [-7.102, 3.774, 18.58], [-1.23, 0.572, 20.488], [-4.276, 9.978, 20.552], [-5.215, 2.789, 20.814], [-0.195, 8.102, 20.434], [0.851, 4.9, 20.423], [-6.217, 5.994, 20.712], [-3.155, 7.067, 20.449], [-2.216, 3.851, 20.711], [-3.096, 1.797, 23.323], [1.824, 6.977, 22.915], [-7.456, 3.863, 23.096], [-2.144, 9.146, 23.21], [-1.311, 6.05, 23.067], [-0.096, 2.814, 22.907], [-5.158, 7.978, 23.08], [-4.179, 4.83, 23.294]]}}], "notes_on_the_results": {"notes": ["in cell 2 the thin contact has sheared, changed its structure or lost its order, as most atoms in its middle have left its crystal's sites, and the interface energy includes what that gained", "the learned potential has this contact's own cell up to 4% from r²SCAN's, so its choice of cells, and the strain energy that the interface energy rests on, are less sure", "along (001) this ordered alloy is a stack of pure planes, and the search tried only three of each face's four endings, so which parent compound's layer meets the contact, and a surplus of up to a plane, may come from that limit or from only a slight preference"]}, "run_times": ["structure search with the learned potential PET-MAD, 6 runs (76 to 136 atoms): 221 to 386 s each on 16 vCPUs (Intel Xeon).", "r²SCAN relaxation in our DFT code, 4 runs (76 to 134 atoms): 58 to 349 s each on 16 vCPUs (AMD EPYC).", "r²SCAN single point in our DFT code (76 atoms): 310 s on 16 vCPUs (AMD EPYC).", "r²SCAN single point in our DFT code, 2 runs (79 to 134 atoms): 102 to 296 s each on 16 vCPUs (AMD EPYC).", "r²SCAN single point in our DFT code (133 atoms): 154 s on 60 vCPUs (AMD EPYC)."]}